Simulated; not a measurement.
{"formula": "Na3ErCl6", "space_group": "P2_1/c", "property": "phonon spectrum", "method": {"name": "harmonic phonons by finite displacements in r²SCAN+rVV10", "program": "Our DFT code for the forces and phonopy 4.13 for the interpolation, with our own scripts for the force constants and sums", "known_error": "In our tests of r²SCAN on insulators without moments, the highest optical frequency at Γ, without any longitudinal shift, was typically 1.3% from the measured one (91 crystals) and the entropy at 298 K 1.2% (62), with nine in ten within about 6 and 4%, but one soft polar mode was 30% too low."}, "notes": ["The force constants are from frozen waves at 8 distinct wavevectors, on a superlattice that is at least 13 Å across.", "The LO–TO splitting is from Born charges and ε∞ found by perturbation theory in our DFT code with r²SCAN.", "The optical frequencies at Γ are without the shift of the longitudinal modes.", "The sums over the modes are given whether or not the crystal survives to each temperature, and leave out anharmonicity and thermal expansion.", "The sums also lack the part of the 4f electrons that are held in the core.", "An instability between the calculated wavevectors could be missed, as could a weak one to a uniform strain.", "The Debye temperature is that of a Debye spectrum with the same mean frequency, and can lie far from the usual one, which rests on the sound waves.", "The dispersion's lines are in the reciprocal axes of the conventional cell, and run from Γ up to the wave that doubles the primitive cell. A point with * is interpolated, which is least sure for the lowest branches, and can make a real mode imaginary. At ζ = 0 the longitudinal modes have their shift for that direction.", "Wavevectors q are in the reciprocal axes of the conventional cell.", "Our tests of these vibrations against measurement had no crystal with a partly filled 4f shell in the core.", "The remaining notes are on the crystal's structure and ground state.", "Only estimates put some other structures of this formula higher, so one may still be lower. They rest partly on a stored DFT result in VASP's r²SCAN+rVV10, shifted by a fit to the scale of our DFT code's r²SCAN+rVV10, and partly on a structure that a learned potential relaxed, and DFT didn't.", "Er is calculated as trivalent, with its 4f electrons held in the core, so their moment and levels are left out. Its PAW file is pslibrary's, regenerated with an added f projector that was set by agreement with VASP.", "The gap in r²SCAN+rVV10 is usually too narrow, but the 4f levels that are left out, above all Pr's and Tb's, can really lie inside a wide gap, and make the real one narrower still."], "structure": {"cell": {"a": 6.677, "b": 7.204, "c": 11.895, "beta": 123}, "sites": [["Na", "2a", 0, 0, 0], ["Na", "4e", 0.2083, 0.0887, 0.7428], ["Er", "2d", 0.5, 0, 0.5], ["Cl", "4e", 0.114, 0.1796, 0.4317], ["Cl", "4e", 0.254, 0.6934, 0.4217], ["Cl", "4e", 0.4051, 0.0604, 0.2589]], "relaxed_in": "r²SCAN+rVV10", "starting_structure": "a measured one from the Crystallography Open Database"}, "values": {"has_imaginary_modes": false, "highest_frequency_cm-1": 301, "optical_frequencies_at_gamma_cm-1": [25, 32, 54, 60, 61, 66, 66, 74, 75, 84, 86, 89, 91, 94, 95, 96, 99, 103, 106, 106, 110, 110, 118, 122, 127, 127, 130, 138, 143, 151, 153, 154, 156, 158, 163, 165, 167, 180, 186, 186, 190, 198, 201, 212, 216, 225, 233, 234, 236, 242, 245, 245, 247, 261, 262, 281, 281], "highest_longitudinal_frequency_at_gamma_cm-1": 301, "frequencies_at_zone_boundary_cm-1": {"q = (0, 0, 1/2)": [27, 27, 30, 30, 49, 49, 56, 56, 65, 65, 79, 79, 84, 84, 90, 90, 95, 95, 97, 97, 107, 107, 108, 108, 123, 123, 125, 125, 127, 127, 143, 143, 152, 152, 156, 156, 160, 160, 167, 167, 182, 182, 189, 189, 206, 206, 213, 213, 229, 229, 236, 236, 244, 244, 256, 256, 270, 270, 282, 282], "q = (1/2, 1/2, 1/2)": [28, 28, 45, 45, 46, 46, 57, 57, 65, 65, 76, 76, 78, 78, 86, 86, 89, 89, 99, 99, 101, 101, 105, 105, 110, 110, 127, 127, 142, 142, 145, 145, 150, 150, 155, 155, 165, 165, 169, 169, 183, 183, 187, 187, 205, 205, 218, 218, 228, 228, 238, 238, 248, 248, 255, 255, 263, 263, 282, 282], "q = (0, 1/2, 0)": [30, 30, 41, 41, 51, 51, 56, 56, 69, 69, 70, 70, 79, 79, 85, 85, 95, 95, 99, 99, 108, 108, 120, 120, 121, 121, 132, 132, 134, 134, 136, 136, 142, 142, 156, 156, 160, 160, 165, 165, 181, 181, 193, 193, 199, 199, 205, 205, 228, 228, 238, 238, 245, 245, 251, 251, 276, 276, 293, 293], "q = (1/2, 0, 1/2)": [34, 34, 43, 43, 47, 47, 51, 51, 65, 65, 70, 70, 75, 75, 87, 87, 96, 96, 101, 101, 109, 109, 115, 115, 123, 123, 130, 130, 135, 135, 139, 139, 144, 144, 157, 157, 158, 158, 165, 165, 185, 185, 193, 193, 199, 199, 203, 203, 231, 231, 239, 239, 240, 240, 247, 247, 275, 275, 292, 292], "q = (1/2, 0, 0)": [36, 38, 44, 45, 47, 49, 51, 52, 60, 63, 73, 74, 76, 82, 86, 92, 92, 93, 99, 108, 108, 114, 114, 114, 124, 125, 125, 127, 128, 130, 139, 141, 142, 154, 155, 156, 157, 161, 162, 173, 185, 185, 188, 192, 193, 193, 209, 211, 232, 233, 235, 236, 236, 243, 246, 248, 274, 278, 290, 293], "q = (0, 1/2, 1/2)": [36, 36, 43, 43, 46, 46, 61, 61, 64, 64, 75, 75, 78, 78, 92, 92, 96, 96, 98, 98, 115, 115, 116, 116, 123, 123, 128, 128, 136, 136, 138, 138, 145, 145, 147, 147, 160, 160, 164, 164, 184, 184, 187, 187, 195, 195, 211, 211, 231, 231, 232, 232, 244, 244, 251, 251, 279, 279, 291, 291], "q = (1/2, 1/2, 0)": [42, 42, 48, 48, 51, 51, 57, 57, 65, 65, 69, 69, 74, 74, 81, 81, 91, 91, 97, 97, 101, 101, 109, 109, 114, 114, 133, 133, 141, 141, 143, 143, 150, 150, 156, 156, 160, 160, 168, 168, 182, 182, 186, 186, 206, 206, 217, 217, 230, 230, 234, 234, 248, 248, 259, 259, 262, 262, 283, 283]}, "dispersion_cm-1": {"(ζ, 0, 0)": {"ζ = 0": [0, 0, 0, 30, 32, 54, 60, 61, 66, 66, 74, 75, 84, 86, 89, 91, 95, 96, 99, 101, 103, 106, 109, 110, 110, 118, 124, 127, 127, 138, 140, 143, 151, 154, 155, 156, 158, 163, 165, 171, 180, 186, 190, 197, 201, 206, 216, 216, 225, 234, 234, 236, 242, 245, 247, 249, 262, 281, 281, 296], "ζ = 1/4*": [29, 30, 32, 38, 46, 51, 54, 56, 64, 68, 70, 70, 80, 84, 89, 89, 92, 94, 96, 100, 108, 110, 112, 114, 117, 120, 124, 127, 134, 140, 141, 142, 148, 149, 156, 156, 158, 159, 160, 172, 183, 185, 188, 195, 197, 201, 212, 213, 228, 233, 235, 236, 240, 244, 247, 250, 267, 281, 285, 294], "ζ = 1/2": [36, 38, 44, 45, 47, 49, 51, 52, 60, 63, 73, 74, 76, 82, 86, 92, 92, 93, 99, 108, 108, 114, 114, 114, 124, 125, 125, 127, 128, 130, 139, 141, 142, 154, 155, 156, 157, 161, 162, 173, 185, 185, 188, 192, 193, 193, 209, 211, 232, 233, 235, 236, 236, 243, 246, 248, 274, 278, 290, 293]}, "(0, ζ, 0)": {"ζ = 0": [0, 0, 0, 25, 33, 54, 60, 61, 66, 66, 74, 80, 84, 86, 89, 92, 94, 95, 96, 99, 103, 106, 107, 110, 111, 118, 122, 127, 127, 130, 138, 143, 151, 153, 155, 158, 163, 165, 165, 167, 180, 185, 190, 198, 198, 202, 212, 217, 225, 233, 234, 236, 243, 245, 247, 260, 261, 281, 281, 301], "ζ = 1/4*": [21, 25, 37, 42, 44, 46, 54, 62, 63, 63, 74, 77, 78, 81, 87, 91, 92, 96, 99, 102, 103, 109, 112, 115, 117, 120, 124, 127, 130, 130, 140, 143, 146, 153, 155, 155, 160, 162, 165, 168, 179, 184, 190, 196, 197, 201, 208, 212, 226, 232, 237, 238, 241, 241, 251, 257, 266, 281, 286, 299], "ζ = 1/2": [30, 30, 41, 41, 51, 51, 56, 56, 69, 69, 70, 70, 79, 79, 85, 85, 95, 95, 99, 99, 108, 108, 120, 120, 121, 121, 132, 132, 134, 134, 136, 136, 142, 142, 156, 156, 160, 160, 165, 165, 181, 181, 193, 193, 199, 199, 205, 205, 228, 228, 238, 238, 245, 245, 251, 251, 276, 276, 293, 293]}, "(0, 0, ζ)": {"ζ = 0": [0, 0, 0, 32, 42, 54, 60, 61, 66, 74, 74, 75, 84, 86, 89, 91, 95, 95, 96, 103, 103, 106, 110, 110, 110, 118, 123, 127, 127, 138, 143, 150, 151, 154, 155, 156, 158, 163, 165, 167, 180, 186, 187, 190, 201, 208, 213, 216, 225, 234, 236, 242, 245, 245, 247, 257, 262, 280, 281, 281], "ζ = 1/4*": [14, 16, 30, 33, 39, 51, 55, 64, 66, 67, 78, 78, 86, 87, 90, 91, 91, 92, 97, 98, 104, 108, 108, 113, 118, 121, 122, 125, 128, 134, 145, 146, 150, 152, 155, 158, 160, 161, 166, 167, 180, 185, 188, 189, 203, 209, 211, 215, 226, 234, 235, 239, 243, 245, 254, 257, 264, 277, 282, 282], "ζ = 1/2": [27, 27, 30, 30, 49, 49, 56, 56, 65, 65, 79, 79, 84, 84, 90, 90, 95, 95, 97, 97, 107, 107, 108, 108, 123, 123, 125, 125, 127, 127, 143, 143, 152, 152, 156, 156, 160, 160, 167, 167, 182, 182, 189, 189, 206, 206, 213, 213, 229, 229, 236, 236, 244, 244, 256, 256, 270, 270, 282, 282]}}, "density_of_states": {"bin_width_cm-1": 20, "percent_of_modes": [0, 4, 9, 9, 10, 10, 8, 11, 5, 8, 5, 7, 6, 3, 4]}, "mean_frequency_cm-1": 145, "mean_frequency_by_element_cm-1": {"Na": 140, "Er": 109, "Cl": 153}, "debye_temperature_of_the_mean_frequency_K": 278, "widest_gap_cm-1": 7, "branch_groups": [{"branches": 48, "range_cm-1": [0, 218], "kinetic_energy_percent": {"Cl": 54, "Na": 36, "Er": 10}}, {"branches": 12, "range_cm-1": [225, 301], "kinetic_energy_percent": {"Cl": 85}}], "zero_point_energy_meV_per_atom": 27.0, "vibrational_free_energy_meV_per_atom": {"50 K": 26, "100 K": 21, "200 K": -3, "298 K": -37, "600 K": -186, "1000 K": -443}, "vibrational_entropy_J_per_K_mol_atoms": {"50 K": 5.6, "100 K": 14.9, "200 K": 28.9, "298 K": 38.2, "600 K": 55.1, "1000 K": 67.8}, "isochoric_heat_capacity_J_per_K_mol_atoms": {"50 K": 9.3, "100 K": 17.3, "200 K": 22.4, "298 K": 23.7, "600 K": 24.6, "1000 K": 24.8}, "isochoric_specific_heat_at_298_K_J_per_g_K": 0.529, "mean_on_site_force_constant_N_per_m": {"Na": 31, "Er": 181, "Cl": 61}, "rms_displacement_along_one_axis_at_298_K_Å": {"Na": 0.186, "Er": 0.122, "Cl": 0.163}, "rms_displacement_along_one_axis_at_0_K_Å": {"Na": 0.081, "Er": 0.039, "Cl": 0.066}, "rms_displacement_by_axis_at_298_K_Å": {"Na": {"a": 0.18, "b": 0.153, "c": 0.214}, "Er": {"a": 0.127, "b": 0.116, "c": 0.126}, "Cl": {"a": 0.162, "b": 0.153, "c": 0.171}}}, "ground_state": {"method": "r²SCAN+rVV10", "program": "our DFT code", "energy_above_hull_meV_per_atom": 0, "magnetic_order_without_4f_moments": "none"}, "notes_on_the_results": {"notes": ["The zone's boundary is listed only where a wave doubles the cell. The softest mode there has 47% of its kinetic energy on Cl, 40% on Er and 13% on Na, and moves the atoms mostly along a."]}, "run_times": {"this_property": ["Our DFT code, r²SCAN+rVV10 single point (20 atoms, 32 k-points): 20 s on 4 vCPUs (AMD EPYC).", "Our DFT code, r²SCAN+rVV10 single point, 145 runs: from 8 s (20 atoms, 32 k-points) to 26 s (40 atoms, 16 k-points) on 16 vCPUs (AMD EPYC), summing to 44 min.", "Our DFT code, r²SCAN DFPT permittivity and Born charges with their ground state (20 atoms, 24 k-points, 96-point k-mesh for the field's response in a reduced basis): 2.1 min on 16 vCPUs (AMD EPYC).", "phonopy, phonon spectrum and thermal properties from given force constants (20 atoms): 4 s on 4 vCPUs (AMD EPYC).", "phonopy, phonon density of states from given force constants (20 atoms): 2 s on 4 vCPUs (AMD EPYC).", "phonopy, phonon dispersion from given force constants (20 atoms): 2 s on 4 vCPUs (AMD EPYC).", "Together these used 12 vCPU-hours."]}}